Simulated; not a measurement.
{"step": "Ni(tmeda)Cl* → NiCl* + tmeda*", "abbreviations": {"tmeda": "tetramethylethylenediamine, C6H16N2"}, "face": "Ni(111)", "about": "Part of a network of reactions for the thermal atomic layer deposition of Ni on itself. The slab was cut from the crystal at rev-vdW-DF2's lattice (a = 3.497 Å), and is 6.1 Å thick, with its lowest 50% of atoms held. It's a magnet in rev-vdW-DF2, with up to 0.7 μB on an atom, and the learned potentials that proposed its structures take no spin. In rev-vdW-DF2's tests of this slab with Cl, CO and an adatom, a finer k-mesh than the energies' moved an energy of adsorption by up to 0.01 eV (0.8%), a wider cell (where the site was the same) by 0.007 eV (0.4%), and more held layers by 0.01 eV (0.6%), where the percentages are of those energies' mean size. r²SCAN+rVV10 makes the clean slab a stronger magnet than rev-vdW-DF2 does (0.81 μB an atom against 0.65), and can stand apart on it: counted from CH₄ and H₂, it puts a C atom 0.48 eV higher, against at most 0.13 on the pure metals without spin.", "method": "Plane-wave PAW DFT in our DFT code. rev-vdW-DF2 made the structures and vibrations, from starts that learned potentials proposed, and r²SCAN+rVV10, optB88-vdW and RPBE are single points on those structures. optB88-vdW is close kin to rev-vdW-DF2, so their agreement shows little, and RPBE has no dispersion, so it binds large fragments too weakly. A star marks what is adsorbed. Each fragment is alone in its cell on a clean face, where a film that grows is crowded and rough. Energies are electronic, with no zero-point energy unless they say so. The slab is Ni100, with its lowest 50 atoms held, in a cell of 1.32 nm² by 25 Å, with a dipole correction. Its k-mesh is 2×2 shifted for structures and 2×2 shifted for energies, which are extrapolated from a Gaussian smearing of 0.2 eV. Each energy had a search for lower electronic states. rev-vdW-DF2's also tested for a magnet, and the other methods have spin only where it found one. Wavenumbers are with the slab held still, so by the reduced mass the stretch of a bond to one of its atoms is too low, by up to about half where that atom is much the lighter. Reactants and products are each at their lowest found, and apart, from runs that aren't among those timed here. Atoms count as bonded within 1.22 times the sum of their covalent radii plus 0.1 Å, and hollows of different stacking aren't told apart.", "search": "The learned potential PET-MAD began 32 scans, and refined the lowest. Another learned potential climbed from 32 copies of the lowest tops. DFT tried 3 of the lowest paths, and a lower one may exist. Moves between sites and conformers are taken to be faster than the step. One calculator jumped between all these structures, which is the likely cause of any warning on its trajectory's energy.", "known_errors": ["Against 15 barriers of small molecules on Ru, Rh, Ir and NiAl, derived from measurements (three are those of functionals that match molecular beams, one of them RPBE), the mean absolute error was 0.41 eV (46% of the mean size) in rev-vdW-DF2, 0.50 (55%) in r²SCAN+rVV10, 0.35 (39%) in optB88-vdW and 0.16 (18%) in RPBE. On average rev-vdW-DF2 put the 7 from the gas 0.56 eV (77%) too low, the 5 splittings on the surface 0.29 eV (31%) too low and the 3 recombinations 0.28 eV (22%) too high. In rev-vdW-DF2, 29 differences between them of over 0.2 eV (0.87 on average) were 58% off, and 86% had the right sign. So rev-vdW-DF2 missed our pass mark (0.2 eV and 25%, with differences under 50% off and 85% right in sign). RPBE met it. Trends between faces are barely tested. No measured case had a halogen, a precursor or a large ligand, or was on Mo or a silicide.", "In all 26 whole reactions that were checked against tabulated enthalpies (of metal halides, carbonyls and RuO₄), all four methods put the way from the gaseous precursor to the film too far uphill, by a mean 1.6 to 1.9 eV a molecule (47% to 57% of the mean size). Their spread doesn't show this error, and how it's shared among the steps is unknown.", "A random 162 steps were searched again on PET-MAD alone, about three times as hard and from another seed. In rev-vdW-DF2 its top was over 0.1 eV lower (about 14% of a typical barrier) in 24, and that much higher in 11. Only 10 of the lower ones were converged saddles that lead to the products, and those were at most 0.5 eV lower.", "As a test of the program alone, VASP made r²SCAN+rVV10 single points on the same structures for 1099 steps of smaller fragments without spin. Its barriers differed from our DFT code's by a mean 0.004 eV (0.6% of their mean size), and by at most 0.03."], "outcome": "On the lowest proposed path DFT couldn't converge this step's saddle, so the barrier is only an estimate, which may be too high or too low. The top is no stationary point: DFT relaxed it with its reacting coordinates held where PET-MAD's path was highest, and with springs on any other bond within the adsorbate that was about to part. ", "reaction_energy_eV": {"rev-vdW-DF2": 0.78, "r²SCAN+rVV10": 0.85, "optB88-vdW": 0.79, "RPBE": 1.19, "range": "0.41 eV, 45% of their mean size (0.07 eV without RPBE)", "signs": "agree"}, "in_rev-vdW-DF2": {"apart": {"Ni(tmeda)Cl*": "Ni to 3 Ni; Cl to 1 Ni", "NiCl*": "Ni to 3 Ni; Cl to 1 Ni", "tmeda*": "N to 1 Ni (×2)"}, "at_the_top": {"bonds_to_the_slab_Å": {"Ni1–Ni(s)": [2.26, 2.27, 2.54, 2.76], "N17–Ni(s)": [2.21], "Cl26–Ni(s)": [2.34]}, "own_bonds_Å": {"C2–N6": 1.46, "N6–C7": 1.47, "N6–C11": 1.47, "C11–C14": 1.52, "C14–N17": 1.48, "N17–C18": 1.48, "N17–C22": 1.48, "Ni1–Cl26": 2.15}, "bader_charge_e": -0.16, "bader_charges_e": {"Ni1": 0.26, "C2": 0.31, "N6": -0.94, "C7": 0.29, "C11": 0.32, "C14": 0.3, "N17": -0.91, "C18": 0.28, "C22": 0.27, "Cl26": -0.51}, "work_function_eV": {"clean": 5.34, "with_it": 4.06}, "d_band_centre_of_the_bonded_atoms_when_clean_eV": -1.46, "moment_of_the_cell_μB": {"clean": 64.57, "with_it": 64.86}, "largest_move_of_a_slab_atom_Å": 0.33, "wavenumbers_cm-1": "38 44 58 62 76 82 117 125 132 141 153 155 197 205 246 262 287 296 303 308 316 353 377 429 449 480 531 784 805 865 969 989 998 1011 1014 1060 1070 1089 1118 1124 1145 1166 1213 1233 1269 1287 1329 1365 1374 1377 1388 1403 1405 1409 1413 1418 1420 1422 1429 1436 1443 1446 2753 2823 2829 2836 2872 2875 2881 2886 2899 2906 2955 2978 2986 2990 3002 3026", "structure_Å": "Ni1 0.00 0.00 1.77; C2 2.25 -0.13 3.57; H3 2.57 -0.11 4.64; H4 1.14 -0.07 3.57; H5 2.54 -1.09 3.13; N6 2.86 0.95 2.80; C7 4.31 0.82 2.89; H8 4.80 1.60 2.29; H9 4.63 -0.16 2.52; H10 4.65 0.93 3.95; C11 2.48 2.30 3.24; H12 2.91 2.50 4.25; H13 2.97 3.00 2.54; C14 0.98 2.54 3.27; H15 0.62 2.64 4.31; H16 0.44 1.68 2.83; N17 0.51 3.72 2.50; C18 1.19 4.95 2.98; H19 2.26 4.92 2.73; H20 1.08 5.04 4.08; H21 0.74 5.82 2.49; C22 -0.93 3.87 2.82; H23 -1.34 4.75 2.31; H24 -1.48 2.97 2.49; H25 -1.07 3.99 3.92; Cl26 -1.81 -0.90 2.52; Ni(s) 1.96 1.13 0.20; Ni(s) -1.73 -0.96 0.17; Ni(s) 0.80 -1.03 -0.07; Ni(s) -0.52 1.26 -0.04; Ni(s) 0.73 3.39 0.33"}}, "notes": ["Whatever has over nine atoms other than H is in a wider cell than the rest. Each energy is taken against its own cell's clean slab."], "run_times": ["a search for a fragment's poses with the learned potential PET-MAD (126 atoms): 1,132 s on 16 vCPUs (AMD EPYC).", "a search for a step's saddles with the learned potential PET-MAD (126 atoms): 4,141 s on 16 vCPUs (Intel Xeon).", "rev-vdW-DF2 search for a saddle and its ends in our DFT code, with the learned potential PET-MAD choosing the steps (126 atoms): 9,064 s on 16 vCPUs (AMD EPYC).", "rev-vdW-DF2 relaxation of a slab in our DFT code (100 atoms): 535 s on 16 vCPUs (Intel Xeon).", "rev-vdW-DF2 single point on a slab in our DFT code, with a search for lower electronic states, 3 runs (100 to 126 atoms): 321 to 577 s each on 16 vCPUs (AMD EPYC, Intel Xeon).", "r²SCAN+rVV10 single point on a slab in our DFT code, with a search for lower electronic states, 2 runs (100 to 126 atoms): 732 to 1,484 s each on 16 vCPUs (Intel Xeon).", "optB88-vdW single point on a slab in our DFT code, with a search for lower electronic states, 2 runs (100 to 126 atoms): 320 to 526 s each on 16 vCPUs (AMD EPYC, Intel Xeon).", "RPBE single point on a slab in our DFT code, with a search for lower electronic states, 2 runs (100 to 126 atoms): 309 to 389 s each on 16 vCPUs (AMD EPYC, Intel Xeon).", "searches for saddles and their ends with a learned potential, and not DFT (126 atoms): 32 s on one shared H100.", "rev-vdW-DF2 force constants of an adsorbate by finite differences in our DFT code, 5 runs (126 atoms): 1,368 to 3,264 s each on 16 vCPUs (AMD EPYC, Intel Xeon)."]}